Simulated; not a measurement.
{"formula": "FeAl2O4", "space_group": "I4_1/amd", "property": "electronic permittivity and Born charges", "method": {"name": "HSE06 perturbation theory, with the ions held, on the structure from r²SCAN+U (U = 2.5 eV on Fe), in its magnetic order", "program": "dft", "known_error": "In our tests of HSE06 on 15 magnetic insulators, beside four in which it gave no value or didn't finish, the electronic permittivity was typically 6% from the measured one, and no crystal's mean error was much over 10%, except in two compounds of Eu, whose values were 20 and 51% too high."}, "notes": ["The indices and the reflectance, at normal incidence, hold well below the gap and above the vibrations, and the polarisability is by Clausius and Mossotti's relation. A single permittivity is a mean over directions, and the single index and the reflectance follow from the mean electronic permittivity. The principal indices are listed lowest first, and the birefringence is their spread.", "Tensors have x along a and y in the plane of a and b, and a Born tensor is that of the atom at its site's listed position, with a row for each direction of the field.", "The structure's stability wasn't tested in HSE06.", "The remaining notes are on the crystal's structure and ground state.", "In our tests on oxides, the gap in r²SCAN with a U missed measured ones by 0.5 eV on average, and was about as often too wide as too narrow.", "r²SCAN+U can choose the wrong magnetic order, or give one to a crystal that really has none.", "With a U, an order of the d orbitals can distort a crystal far more than it really does."], "caution": "The crystal's structure or ground state is in some doubt; see the notes after the results.", "values": {"electronic_permittivity": 3.33, "refractive_index": 1.83, "principal_refractive_indices": [1.795, 1.84, 1.84], "birefringence": 0.045, "reflectance_below_the_gap": 0.085, "electronic_polarisability_Å3_per_formula_unit": 7.07, "electronic_permittivity_tensor": [[3.39, 0, 0], [0, 3.39, 0], [0, 0, 3.22]], "born_charges_e": [{"site": "Fe", "mean": 2.28, "tensor": [[2.42, 0, 0], [0, 2.42, 0], [0, 0, 2.02]]}, {"site": "Al", "mean": 3.04, "tensor": [[3.05, 0, 0], [0, 3.09, -0.06], [0, -0.21, 2.98]]}, {"site": "O", "mean": -2.09, "tensor": [[-1.94, 0, 0], [0, -2.34, -0.29], [0, -0.18, -1.99]]}]}, "measured": ["Measured on FeAl2O4 (hercynite, Fd-3m): refractive index 1.835 (at 589 nm).", "Measured on FeAl2O4 (spinel, Fd-3m): refractive index 1.83 (at 589 nm)."], "structure": {"origin_choice": 2, "cell": {"a": 5.716, "c": 8.294}, "sites": [["Fe", "4a", 0, 0.75, 0.125], ["Al", "8d", 0, 0, 0.5], ["O", "16h", 0, 0.0284, 0.2682]], "relaxed_in": "r²SCAN+U (U = 2.5 eV on Fe)", "starting_structure": "a calculated one from the Materials Project"}, "ground_state": {"method": "r²SCAN+U", "program": "dft", "energy_above_hull_meV_per_atom": 0, "magnetic_order": "antiferromagnetic"}, "notes_on_the_results": {"notes": ["The remaining notes are on the crystal's structure and ground state.", "The crystal's relaxation began in space group Fd-3m with 14 atoms in the primitive cell, and didn't keep that symmetry.", "The lowest calculated mixture of competing phases rests on the fitted energy of Fe, with which that metal's compounds are usually off by 0.1 eV for each of its atoms, and seldom by over 0.3. Alloys and other metal-rich compounds of Fe are left out in r²SCAN+U, and one of them might lower the mixture."]}, "run_times": {"this_property": ["HSE06 single point (14 atoms, 3×3×3 k-mesh, spin-polarised): 32 s on 16 vCPUs (AMD EPYC).", "HSE06 DFPT permittivity and Born charges with their ground state (14 atoms, 3×3×3 k-mesh, spin-polarised): 4.4 min on 16 vCPUs (AMD EPYC).", "Together these used 79 vCPU-minutes."]}}